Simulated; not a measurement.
{"formula": "V6RuGa", "space_group": "Pm-3", "property": "relaxed structure and formation energy", "method": {"name": "r²SCAN", "program": "dft", "known_error": "On alloys and other crystals with few anions or none in our tests, it missed measured formation enthalpies by 0.05 eV per atom and volumes by 1.5% on average. Its competing phases and elements may have used one too. Put on one zero, their energies agreed within 0.13 meV per atom in nine of ten, but about one magnetic run in fifty ended in another state."}, "notes": ["A learned potential took the relaxation's first steps, and DFT finished it. No distortion of lower symmetry was looked for, except any that an order of spins or orbitals brings, so the crystal may be unstable against one.", "The hull is built from a list of measured and predicted phases of these elements, in the same method. Most of those were relaxed by a learned potential and then loosely by DFT, which in a few left the potential's cell as it was.", "In our tests the cohesive energies of 22 transition metals missed by 0.4 eV per atom on average, and a compound carries its elements' errors in proportion.", "The states at the Fermi level are averaged over about 0.1 eV.", "The formation energy is relative to bcc V, hcp Ru and α-Ga.", "Our list of phases has no other structure of this formula, so none was compared."], "structure": {"cell": {"a": 4.742}, "sites": [["V", "6f", 0.2462, 0, 0.5], ["Ru", "1a", 0, 0, 0], ["Ga", "1b", 0.5, 0.5, 0.5]], "relaxed_in": "r²SCAN", "before_relaxation": {"source": "a calculated one, made by putting other elements into a structure from the Materials Project or the Crystallography Open Database and relaxing it with the learned potential PET-OMat", "space_group": "Pm-3", "cell": {"a": 4.774}, "sites": [["V", "6f", 0.2455, 0, 0.5], ["Ru", "1a", 0, 0, 0], ["Ga", "1b", 0.5, 0.5, 0.5]]}}, "values": {"formation_energy_eV_per_atom": -0.283, "energy_above_hull_meV_per_atom": 26, "cohesive_energy_eV_per_atom": 4.93, "band_gap_eV": 0.0, "states_at_fermi_level_per_eV_per_atom": 0.83, "unenhanced_sommerfeld_coefficient_mJ_per_K2_per_mol_of_atoms": 1.96, "density_g_per_cm3": 7.42, "volume_Å3_per_atom": 13.33, "magnetic_order": "none", "dimensions_of_bonding": 3, "is_polar": false, "nearest_neighbours_Å": {"V–V": 2.33, "V–Ru": 2.64, "V–Ga": 2.66}, "neighbours": {"V": "10 V (1 at 2.33, 1 at 2.41 and 8 at 2.90 Å), 2 Ru at 2.64 Å and 2 Ga at 2.66 Å", "Ru": "12 V at 2.64 Å [icosahedron]", "Ga": "12 V at 2.66 Å [icosahedron]"}, "lowest_mixture_of_other_formulas": [{"formula": "V3Ga", "space_group": "Fm-3m", "share_of_atoms": 0.5, "formation_energy_eV_per_atom": -0.278, "structure_is_from": "our own calculations"}, {"formula": "V3Ru", "space_group": "Immm", "share_of_atoms": 0.5, "formation_energy_eV_per_atom": -0.341, "structure_is_by_analogy": true}], "energy_above_that_mixture_meV_per_atom": 26}, "notes_on_the_results": {"notes": ["No lower state came from starting with parallel or opposed spins."]}, "run_times": {"relaxation_and_ground_state": ["The learned potential PET-OMat, first guess at the structure, which DFT may not use (8 atoms): 9 s on 4 vCPUs (AMD EPYC).", "r²SCAN single point, 10 runs: from 7 s (8 atoms, 432 k-points, spin-polarised, light settings) to 80 s (16 atoms, 6×6×6 k-mesh, spin-polarised, light settings) on 4 vCPUs, summing to 4.5 min.", "r²SCAN single point (16 atoms, 6×6×6 k-mesh, spin-polarised, light settings): 8 s on 16 vCPUs (AMD EPYC).", "r²SCAN relaxation (8 atoms, 432 k-points, 5 steps): 17 s on 4 vCPUs (Intel Xeon).", "r²SCAN single point with band energies (8 atoms, 432 k-points, bands at 121 k-points): 27 s on 4 vCPUs (AMD EPYC 7R32).", "Together these used 24 vCPU-minutes."]}}